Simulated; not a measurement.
{"series": "Binding of C₆H₄O₂²⁻, to give Sn(II) with n × catecholate, at a net charge of +2 − 2n", "what_changes": "the number of ligands, n", "about": "These values are gathered from the members' own records, and the series may have further members that aren't given here. A pair of members is compared in the methods that have both. The methods disagree on it if two put it in opposite orders, each by more than any stated margin, and it's otherwise too close to tell if one is within that margin. Signs are counted likewise. A percentage is null where the mean size is within the margin. Agreement between methods doesn't show that they're right.", "quantities": [{"quantity": "log₁₀ K of binding, with 12 outer waters", "methods_and_checks": ["Single points in def2-TZVPD and SMD water, with any CCSD(T) in a local approximation (DLPNO) and near its basis limit, on B3LYP-D4's structures and vibrations of the lowest forms that a learned potential proposed, at 25 °C. Any CCSD(T) has ωB97M-V's outer waters. All methods share their arrangements, which scatter by about 6 kJ/mol a solute, so small differences between members may be chance. Against 553 binding constants that were measured, or follow from measured constants, ωB97M-V's values with 12 outer waters were 2.5 powers of ten off on average (50% of their mean size), with a mean error of +1.8. The other methods' average misses were: PBE0-D3(BJ) 3.3, r²SCAN-D4 2.9, CCSD(T) 2.5 (on 131). Between like-charged cases that differ only in the ion or the ligand, the 2741 changes were off by 67% of their measured mean size, and 92% of the 1754 of a power of ten or more had the right sign. Within one oxidation state, the 2708 changes were off by 67% of their measured mean size, and 92% of the 1736 of a power of ten or more had the right sign. The check of ωB97M-V, whose marks were 2 powers of ten, 50% and 85%, was missed."], "members": [{"member": "n = 1", "note": "[Sn(H₂O)₅]²⁺ + C₆H₄O₂²⁻ ⇌ [Sn(C₆H₄O₂)(H₂O)₂] + 3 H₂O.", "ωB97M-V": 21.7, "PBE0-D3(BJ)": 21.8, "r²SCAN-D4": 19.5, "CCSD(T)": 24.4}, {"member": "n = 2", "note": "[Sn(C₆H₄O₂)(H₂O)₂] + C₆H₄O₂²⁻ ⇌ [Sn(C₆H₄O₂)₂]²⁻ + 2 H₂O.", "ωB97M-V": 10.4, "PBE0-D3(BJ)": 9.0, "r²SCAN-D4": 8.4}], "agreement": {"margin": 0.5, "all methods": {"on_each_member's_sign": {"agree": 2, "disagree": 0}, "on_each_pair's_order": {"agree": 1, "disagree": 0}}, "PBE0-D3(BJ) against ωB97M-V": {"on_each_member's_sign": {"agree": 2, "disagree": 0}, "on_each_pair's_order": {"agree": 1, "disagree": 0}, "mean_difference": -0.65, "mean_absolute_difference_as_percent_of_the_mean_size": 4.7, "mean_absolute_difference_in_changes_between_members_as_percent_of_their_mean_size": 13.3}, "r²SCAN-D4 against ωB97M-V": {"on_each_member's_sign": {"agree": 2, "disagree": 0}, "on_each_pair's_order": {"agree": 1, "disagree": 0}, "mean_difference": -2.1, "mean_absolute_difference_as_percent_of_the_mean_size": 13.1, "mean_absolute_difference_in_changes_between_members_as_percent_of_their_mean_size": 1.8}}}, {"quantity": "log₁₀ K of binding, with no outer waters", "methods_and_checks": ["Single points in def2-TZVPD and SMD water, with any CCSD(T) in a local approximation (DLPNO) and near its basis limit, on B3LYP-D4's structures and vibrations of the lowest forms that a learned potential proposed, at 25 °C. Each species' form was chosen by ωB97M-V, allowing for outer waters, and so needn't be its lowest without them, or in another method. Against 553 binding constants that were measured, or follow from measured constants, ωB97M-V's values with no outer waters were 9.3 powers of ten off on average (185% of their mean size), with a mean error of +9.3. The other methods' average misses were: PBE0-D3(BJ) 10.0, r²SCAN-D4 10.1, LC-ωPBE-D3(BJ) 10.4, CCSD(T) 9.1 (on 188). Between like-charged cases that differ only in the ion or the ligand, the 2741 changes were off by 121% of their measured mean size, and 93% of the 1754 of a power of ten or more had the right sign. Within one oxidation state, the 2708 changes were off by 120% of their measured mean size, and 93% of the 1736 of a power of ten or more had the right sign. The check of ωB97M-V, whose marks were 2 powers of ten, 50% and 85%, was missed."], "members": [{"member": "n = 1", "note": "[Sn(H₂O)₅]²⁺ + C₆H₄O₂²⁻ ⇌ [Sn(C₆H₄O₂)(H₂O)₂] + 3 H₂O.", "ωB97M-V": 39.9, "PBE0-D3(BJ)": 39.3, "r²SCAN-D4": 38.5, "LC-ωPBE-D3(BJ)": 41.9, "CCSD(T)": 42.6}, {"member": "n = 2", "note": "[Sn(C₆H₄O₂)(H₂O)₂] + C₆H₄O₂²⁻ ⇌ [Sn(C₆H₄O₂)₂]²⁻ + 2 H₂O.", "ωB97M-V": 20.2, "PBE0-D3(BJ)": 19.6, "r²SCAN-D4": 20.7, "LC-ωPBE-D3(BJ)": 20.5}], "agreement": {"margin": 0.5, "all methods": {"on_each_member's_sign": {"agree": 2, "disagree": 0}, "on_each_pair's_order": {"agree": 1, "disagree": 0}}, "PBE0-D3(BJ) against ωB97M-V": {"on_each_member's_sign": {"agree": 2, "disagree": 0}, "on_each_pair's_order": {"agree": 1, "disagree": 0}, "mean_difference": -0.6, "mean_absolute_difference_as_percent_of_the_mean_size": 2.0, "mean_absolute_difference_in_changes_between_members_as_percent_of_their_mean_size": 0.0}, "r²SCAN-D4 against ωB97M-V": {"on_each_member's_sign": {"agree": 2, "disagree": 0}, "on_each_pair's_order": {"agree": 1, "disagree": 0}, "mean_difference": -0.45, "mean_absolute_difference_as_percent_of_the_mean_size": 3.2, "mean_absolute_difference_in_changes_between_members_as_percent_of_their_mean_size": 9.6}, "LC-ωPBE-D3(BJ) against ωB97M-V": {"on_each_member's_sign": {"agree": 2, "disagree": 0}, "on_each_pair's_order": {"agree": 1, "disagree": 0}, "mean_difference": 1.15, "mean_absolute_difference_as_percent_of_the_mean_size": 3.8, "mean_absolute_difference_in_changes_between_members_as_percent_of_their_mean_size": 8.6}}}, {"quantity": "the product's shortest bond from the centre to that ligand, in Å", "methods_and_checks": ["B3LYP-D4 in C-PCM water, with no outer waters. Each species' form was chosen by ωB97M-V, allowing for outer waters, and so needn't be its lowest without them, or in another method."], "members": [{"member": "n = 1", "note": "In [Sn(C₆H₄O₂)(H₂O)₂].", "B3LYP-D4": 2.125}, {"member": "n = 2", "note": "In [Sn(C₆H₄O₂)₂]²⁻.", "B3LYP-D4": 2.18}]}]}